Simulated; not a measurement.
{"formula": "Rh4Sn3Sb", "space_group": "Pm", "property": "electric field gradients and quadrupole couplings", "method": {"name": "r²SCAN", "program": "dft", "known_error": "In our tests on 74 crystals, 83 quadrupole couplings of various elements lay typically 10% from the measured ones, and within 25% four times in five, though small ones can be far off."}, "notes": ["The gradients are for atoms at rest. Vzz is the tensor's principal value of largest size. A coupling is the size of eQVzz/h, for the isotope's tabulated quadrupole moment Q (Stone, IAEA, INDC(NDS)-0833, 2021). A site's number counts its element's sites in the structure's order.", "Spin–orbit coupling is left out, which can move the gradients at and beside Sn and Sb. In our tests it moved some heavy elements' by next to nothing, and Bi's in Bi₂Se₃ by over half."], "caution": "Some of these results are doubtful; see the notes after them.", "values": {"sites": {"Rh1": {"Vzz_1e21_V_per_m2": -5.89, "asymmetry": 0.9}, "Rh2": {"Vzz_1e21_V_per_m2": 5.05, "asymmetry": 0.68}, "Rh3": {"Vzz_1e21_V_per_m2": -5.3, "asymmetry": 0.47}, "Rh4": {"Vzz_1e21_V_per_m2": -4.82, "asymmetry": 0.82}, "Sn1": {"Vzz_1e21_V_per_m2": 6.35, "asymmetry": 0.7}, "Sn2": {"Vzz_1e21_V_per_m2": 8.84, "asymmetry": 0.49}, "Sn3": {"Vzz_1e21_V_per_m2": 6.7, "asymmetry": 0.74}, "Sb": {"Vzz_1e21_V_per_m2": 8.14, "asymmetry": 0.9, "Vzz_axis": "at 83° to its shortest bond (to Rh)", "isotope": "121Sb", "quadrupole_coupling_size_MHz": 107, "highest_NQR_line_MHz": 28.8}}}, "structure": {"cell": {"a": 5.826, "b": 3.887, "c": 6.583, "beta": 90.09}, "sites": [["Rh", "1a", 0, 0, 0], ["Rh", "1a", 0.4947, 0, 0.9236], ["Rh", "1b", 0.0132, 0.5, 0.4304], ["Rh", "1b", 0.5081, 0.5, 0.5083], ["Sn", "1a", 0.3022, 0, 0.3011], ["Sn", "1a", 0.7967, 0, 0.6252], ["Sn", "1b", 0.7075, 0.5, 0.1318], ["Sb", "1b", 0.2068, 0.5, 0.8011]], "relaxed_in": "r²SCAN", "starting_structure": "a calculated one from the Open Quantum Materials Database"}, "ground_state": {"method": "r²SCAN", "program": "dft", "energy_above_hull_meV_per_atom": 1, "magnetic_order": "none"}, "notes_on_the_results": {"notes": ["By Löwdin's projections, Sb's p orbital along the axis of Vzz holds 1.01 electrons, and the two across it 1.07 each on average. These counts move charge from anions to cations, so they compare only between sites with like neighbours, and to about 0.03 electron. In our tests an imbalance of under 0.2 electron followed the gradient poorly.", "At Rh1, Rh2, Rh3, Rh4, Sn1, Sn2 and Sn3, a coarser mesh of k-points may change the gradient by up to a quarter, or by 0.04 × 10²¹ V/m² where it is small.", "Where the asymmetry is near 1, Vzz's sign and axis say little."]}, "run_times": {"this_property": ["r²SCAN single point with electric field gradients, 2 runs (8 atoms): 36 s (1,232 k-points) and 84 s (2,700 k-points) on 16 vCPUs (AMD EPYC).", "r²SCAN single point (8 atoms, 600 k-points): 29 s on 16 vCPUs (AMD EPYC).", "Together these used 40 vCPU-minutes."]}}